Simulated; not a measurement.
{"formula": "AgAsS2", "space_group": "P2_1/c", "property": "spin–orbit splittings at the band edges", "method": {"name": "r²SCAN with spin–orbit coupling", "program": "dft", "known_error": "In our tests on 11 semiconductors with no atom heavier than tellurium, r²SCAN's split-off energies were typically 5% under the measured ones (in Carrier and Wei, arXiv:cond-mat/0403409), while its gaps are usually too narrow, and its spin splittings have had only one test against measurement (Sakano et al., arXiv:1205.3005)."}, "notes": ["The bands, and so the gap, were made self-consistent with spin–orbit coupling, with no atom moved.", "The crystal has an inversion, which with time reversal keeps every level twofold, so no band's spins are split.", "Coordinates of k are in the reciprocal axes of the conventional cell.", "The remaining notes are on the crystal's structure and ground state.", "r²SCAN+rVV10 puts Cu's and Ag's filled d levels too high, so such a compound's gap is typically 0.6 to 1.1 eV too narrow, and can close."], "caution": "The crystal's structure or ground state is in some doubt; see the notes after the results.", "values": {"r²SCAN_gap_without_the_coupling_eV": 0.64, "r²SCAN_gap_with_the_coupling_eV": 0.63, "valence_top_at": "Γ", "conduction_bottom_at": "zone-boundary point k = (0.5, 0, 0)", "valence_spin_splitting_meV": 0, "valence_spin_splitting_coefficient_α_eV_Å": 0, "conduction_spin_splitting_meV": 0, "conduction_spin_splitting_coefficient_α_eV_Å": 0}, "measured": ["Measured on AgAsS2 (phase not stated): band gap 2.08 eV (295 K, indirect, polarization perpendicular to crystal axis, indirect absorption edge).", "Measured on AgAsS2 (phase not stated): band gap 1.95 eV.", "Measured on AgAsS2 (C2/c): band gap 1.95 eV (powder, diffuse reflectance absorption edge)."], "structure": {"cell": {"a": 5.824, "b": 5.658, "c": 11.373, "beta": 84.67}, "sites": [["Ag", "2a", 0, 0, 0], ["Ag", "2c", 0, 0, 0.5], ["As", "4e", 0.4372, 0.2297, 0.154], ["S", "4e", 0.0521, 0.2438, 0.1647], ["S", "4e", 0.4785, 0.134, 0.3453]], "relaxed_in": "r²SCAN+rVV10", "starting_structure": "a calculated one from the Alexandria database"}, "ground_state": {"method": "r²SCAN+rVV10", "program": "dft", "energy_above_hull_meV_per_atom": 82, "magnetic_order": "none"}, "notes_on_the_results": {"notes": ["Without the coupling, neither edge is a threefold level that lies clear of the other bands, so no split-off energy is given.", "The remaining notes are on the crystal's structure and ground state.", "The crystal lies 82 meV per atom above another structure of this formula, a measured one (COD 9008166) in space group R-3."]}, "run_times": {"this_property": ["r²SCAN single point (16 atoms, 24 k-points): 16 s on 4 vCPUs (Intel Xeon).", "r²SCAN single point (16 atoms, 120 k-points): 15 s on 16 vCPUs (Intel Xeon).", "r²SCAN single point with band energies (16 atoms, 64 k-points, bands at 119 k-points): 25 s on 16 vCPUs (Intel Xeon).", "r²SCAN single point with band energies (16 atoms, 64 k-points, bands at 12 k-points): 37 s on 4 vCPUs (Intel Xeon).", "r²SCAN+SOC single point with band energies (16 atoms, 40 k-points, with a search for the band edges over many further k-points): 47 s on 16 vCPUs (Intel Xeon).", "Together these used 27 vCPU-minutes."]}}